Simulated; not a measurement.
{"formula": "La6Ag2O", "space_group": "P2_1/c", "property": "electric field gradients and quadrupole couplings", "method": {"name": "r²SCAN", "program": "dft", "known_error": "In our tests on 74 crystals, 83 quadrupole couplings of various elements lay typically 10% from the measured ones, and within 25% four times in five, though small ones can be far off."}, "notes": ["The gradients are for atoms at rest. Vzz is the tensor's principal value of largest size. A coupling is the size of eQVzz/h, for the isotope's tabulated quadrupole moment Q (Stone, IAEA, INDC(NDS)-0833, 2021). A site's number counts its element's sites in the structure's order."], "caution": "Some of these results are doubtful; see the notes after them.", "structure": {"cell": {"a": 6.738, "b": 7.406, "c": 12.662, "beta": 121.93}, "sites": [["La", "4e", 0.1066, 0.0229, 0.2375], ["La", "4e", 0.2206, 0.704, 0.052], ["La", "4e", 0.3703, 0.1775, 0.0473], ["Ag", "4e", 0.3232, 0.0989, 0.7442], ["O", "2a", 0, 0, 0]], "relaxed_in": "r²SCAN", "starting_structure": "a calculated one from the Alexandria database"}, "values": {"sites": {"La1": {"Vzz_1e21_V_per_m2": -7.13, "asymmetry": 0.5, "Vzz_axis": "at 45° to its shortest bond (to O)", "isotope": "139La", "quadrupole_coupling_size_MHz": 35.5, "highest_NQR_line_MHz": 7.41}, "La2": {"Vzz_1e21_V_per_m2": 12.4, "asymmetry": 0.83, "Vzz_axis": "at 82° to its shortest bond (to O)", "isotope": "139La", "quadrupole_coupling_size_MHz": 62.0, "highest_NQR_line_MHz": 12.3}, "La3": {"Vzz_1e21_V_per_m2": 7.24, "asymmetry": 0.38, "Vzz_axis": "at 88° to its shortest bond (to O)", "isotope": "139La", "quadrupole_coupling_size_MHz": 36.1, "highest_NQR_line_MHz": 7.61}, "Ag": {"Vzz_1e21_V_per_m2": 10.3, "asymmetry": 0.26}, "O": {"Vzz_1e21_V_per_m2": 1.1, "asymmetry": 0.88, "isotope": "17O", "quadrupole_coupling_size_MHz": 0.683, "highest_NQR_line_MHz": 0.184}}}, "ground_state": {"method": "r²SCAN", "program": "dft", "energy_above_hull_meV_per_atom": 47, "magnetic_order": "none"}, "notes_on_the_results": {"notes": ["At Ag and O, a coarser mesh of k-points may change the gradient by up to a quarter, or by 0.04 × 10²¹ V/m² where it is small.", "Where the asymmetry is near 1, Vzz's sign and axis say little."]}, "run_times": {"this_property": ["r²SCAN single point with electric field gradients, 2 runs (18 atoms): 30 s (180 k-points) and 56 s (360 k-points) on 16 vCPUs (Intel Xeon)."]}}